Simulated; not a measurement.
{"material": "amorphous C₅₉H₂₀Si₁₁O₁₀ at 2.711 g/cm³", "nominal_atomic_percent": {"C": 59.0, "H": 20.0, "O": 10.0, "Si": 11.0}, "how_its_cells_were_made": "Learned potentials (NEPs) cooled 6 melts of about 118 atoms (starting temperature 4000 K) at 35 to 140 K/ps, at the stated density. Of several coolings of each, the amorphous one of lowest energy was annealed by the learned potential PET-MAD. The amorphous ones were 5 from NEP89. VASP, in r²SCAN+rVV10 without spin, then relaxed each glass's atoms at 0 K. Springs hindered gas molecules from forming while it was hot, and O from bonding to C or H. The density is an input. So fast a quench leaves far more dangling bonds than a real film has, and the composition may really crystallise or unmix.", "remarks": ["Some of these results are doubtful; see the notes after them."], "cell": "Number 4 of 5. One cell's values scatter about the glass's.", "atoms_in_the_cell": {"C": 71, "H": 24, "O": 12, "Si": 13}, "structure": {"method": "A learned potential's quench, last relaxed in r²SCAN+rVV10 by our DFT code.", "cubic_cell_side_angstrom": 9.577, "positions_angstrom": {"C": [[6.62, 7.0, 6.73], [6.76, 4.79, 5.51], [8.5, 8.34, 2.73], [5.4, 4.58, 4.82], [7.09, 6.9, 4.29], [6.09, 6.5, 3.33], [6.24, 7.07, 2.1], [5.04, 2.44, 6.04], [3.01, 8.68, 3.92], [5.86, 2.84, 2.72], [5.78, 4.1, 1.97], [5.29, 4.64, 7.77], [1.19, 2.62, 7.86], [6.66, 4.34, 7.07], [9.5, 1.07, 3.5], [9.29, 7.24, 4.8], [7.1, 6.89, 8.16], [5.07, 4.45, 9.1], [4.67, 0.86, 3.45], [4.93, 5.57, 3.74], [0.9, 3.15, 4.29], [5.89, 0.18, 3.62], [3.11, 3.57, 4.81], [4.14, 5.94, 1.34], [5.23, 6.94, 1.11], [8.08, 3.09, 3.87], [2.47, 3.39, 7.66], [4.56, 3.57, 5.18], [2.26, 4.69, 5.42], [2.64, 6.04, 5.02], [8.46, 6.14, 8.16], [2.22, 2.61, 4.29], [8.81, 6.21, 5.76], [9.35, 2.43, 3.81], [6.59, 8.16, 8.99], [1.54, 8.59, 3.77], [7.17, 8.78, 0.64], [5.94, 3.69, 0.46], [1.16, 0.49, 3.72], [9.42, 6.46, 7.08], [1.94, 6.32, 8.37], [4.02, 5.3, 7.21], [2.8, 4.41, 6.84], [5.61, 7.81, 6.34], [1.18, 6.64, 7.1], [4.65, 8.42, 7.28], [9.15, 4.85, 5.23], [3.7, 6.37, 4.25], [4.56, 4.91, 2.39], [5.31, 7.55, 9.47], [8.35, 0.31, 2.93], [5.92, 2.11, 0.21], [3.43, 0.44, 3.85], [2.3, 1.26, 3.91], [3.47, 6.16, 8.39], [7.51, 7.77, 1.68], [7.98, 4.19, 4.75], [0.97, 7.7, 4.81], [1.89, 7.1, 5.82], [3.86, 5.24, 0.01], [3.94, 7.73, 4.07], [8.29, 7.57, 3.92], [6.5, 1.62, 8.5], [7.05, 0.88, 3.41], [4.6, 2.13, 2.73], [7.93, 4.68, 7.94], [3.55, 2.19, 1.59], [7.27, 6.25, 5.63], [4.19, 7.57, 8.51], [6.97, 2.33, 3.33], [0.83, 4.32, 5.04]], "H": [[8.35, 0.69, 1.9], [8.04, 6.97, 1.19], [4.1, 2.82, 3.43], [1.51, 5.39, 8.74], [6.64, 4.71, 2.24], [6.37, 9.4, 1.05], [3.67, 4.32, 2.58], [3.33, 3.21, 1.34], [2.62, 7.86, 6.11], [6.5, 6.13, 8.64], [3.86, 8.91, 6.75], [3.02, 4.57, 0.16], [8.93, 6.24, 9.13], [0.35, 2.97, 7.25], [6.5, 1.68, 1.01], [4.83, 1.5, 5.53], [7.54, 1.41, 8.66], [2.63, 1.77, 1.95], [4.25, 5.93, 6.37], [8.02, 9.07, 5.4], [3.23, 6.41, 1.68], [7.96, 9.47, 0.44], [1.69, 7.02, 9.15], [8.75, 4.11, 7.5]], "O": [[1.0, 6.19, 2.16], [2.99, 1.06, 6.61], [8.94, 0.13, 8.19], [1.85, 9.29, 8.41], [8.07, 1.95, 6.32], [0.2, 8.01, 0.5], [8.59, 2.66, 0.22], [2.42, 8.37, 1.28], [8.46, 4.96, 1.24], [1.19, 3.75, 1.02], [0.46, 0.32, 6.13], [0.81, 1.04, 0.68]], "Si": [[0.89, 7.86, 2.05], [1.52, 0.9, 7.15], [0.43, 9.35, 9.3], [6.64, 2.51, 6.9], [5.63, 8.19, 4.5], [3.27, 8.84, 9.56], [3.86, 2.19, 7.52], [0.61, 2.55, 0.07], [0.31, 4.73, 2.02], [7.73, 4.03, 0.09], [6.23, 9.49, 7.73], [4.23, 1.38, 0.09], [8.36, 0.33, 6.56]]}}, "density": {"method": "It's an input.", "g_per_cm3": 2.71}, "pressure": {"method": "The static pressure at that density, in r²SCAN+rVV10 by our DFT code.", "known_error": "It was within 1.5 GPa of VASP's in 19 films. It depends on the quench, and isn't a prediction of a deposited film's stress.", "caution": "Some of these results are doubtful; see the notes after them.", "gpa": 10.6, "notes_on_the_results": {"caution": ["At this density the quenched network is strongly compressed, so the values below aren't those of a film that is free of stress."]}}, "thermal_conductivity": {"method": "Calculated by the harmonic theory of Allen and Feldman, in r²SCAN+rVV10 without spin, by our plane-wave PAW DFT code. That relaxed the cell's atoms again at its volume, to 0.003 eV/Å, and found its force constants by perturbation theory, at 500 eV and the k-point (¼, ¼, ¼). They were interpolated to 4×4×4 wavevectors. The long-ranged forces of the Born charges are left out in this cell, where the filled and empty levels at that k-point, which may be a defect's, lie within 0.5 eV, and the levels there are smeared by 0.05 eV. A mode's diffusivity sums its couplings to the others by the heat flux, and we gave that sum's delta function a Gaussian's standard deviation of 2.4 meV, which is four spacings of the lower half of the modes. The modes have Bose–Einstein statistics, and the structure is frozen at every temperature. Anharmonicity, the long free paths of sound waves, any electrons' heat and a film's interfaces are left out.", "known_error": "It failed its check, and can read far too low. For 17 films of silicon nitride, silicon and carbon at room temperature, it gave a median 0.7 of the measured value, and 0.4 to 1.0 for eight in ten. It told them apart no better than one constant does. Hydrogenated silicon came out at a third of the measured value, and a bulk diamond-like carbon at under a tenth. Three carbon films read 0.8 to 1.5 at room temperature, and 0.4 to 0.9 at 100 K.", "cautions": ["Some of these results are doubtful; see the notes after them."], "at_300_k_w_per_m_k": 1.33, "along_x_y_and_z_at_300_k_w_per_m_k": [1.58, 1.39, 1.03], "by_temperature_w_per_m_k": {"100 K": 0.395, "150 K": 0.681, "200 K": 0.938, "250 K": 1.16, "300 K": 1.33, "400 K": 1.59, "500 K": 1.76, "600 K": 1.87}, "notes_on_the_results": {"cautions": ["In this cell, halving or doubling the Gaussian changes the value at 100 K by 17%."]}}, "notes_on_the_results": {"remarks": ["1 of the 6 melts ended with crystallites or stacked layers, and is left out."]}, "run_times": ["r²SCAN+rVV10 relaxation, perturbation theory and Allen–Feldman sums in our DFT code (120 atoms): 453 s on 16 vCPUs (AMD EPYC)."]}